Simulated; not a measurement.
{"film": "amorphous In–Ga oxide (In:Ga = 3:1)", "defect": "one added H", "method": "Plane-wave PAW DFT in VASP 6.6.1, with the potentials In_d, Ga_d_GW, Zn, O and H, at 450 eV, in a periodic amorphous cell of about 72 metal atoms, made self-consistent at the one k-point (¼, ¼, ¼). Each run begins with a rough one in PBEsol, which in a charged cell gives a BRMIX warning, as it starts from neutral atoms. Every run is a single point at a structure that r²SCAN relaxed in our DFT code, in a cell that a learned potential had quenched. A defect's structure is a minimum from a search about one site. It needn't be the lowest there, nor its charge the stable one. The cell has one defect for about 100 O, and a uniform background cancels any charge. Its O are matched to the perfect film's by the least movement, which also names any vacant site, and a distance from the defect is from the nearest of that site and its H. r²SCAN and LAK are meta-GGAs, and HSE06 is a screened hybrid. A quadrupole coupling, as NMR sees it, is C_Q = eQV_zz/h, where V_zz is the largest principal value in size of the electric field gradient at the nucleus, with the atoms at rest and no spin. η is that tensor's asymmetry, from 0 to 1, and near 1 the sign of C_Q means little. Q is 2.85783 for ²H, −25.58 for ¹⁷O, 772 for ¹¹⁵In, 107 for ⁷¹Ga and 122 for ⁶⁷Zn, in mb (Pyykkö, Mol. Phys. 116, 1328, 2018), the last good to 8%. The cores are frozen, so their polarisation is left out. The atoms described are any H, any hydroxyl's O, the nearest metal to any H on metal and, where electrons are trapped, the nearby metal or pair of metals whose spheres gain most s electrons in r²SCAN. Beside an H, those must also match the metals that hold the electrons in our DFT code. If that leaves no O or no metal, the most changed one is added, which is that within 4 Å whose 1s level the defect moves most, up or down. In, Ga and Zn count as bonded to O within 2.65, 2.35 and 2.5 Å, and to H within 2.45, 2.2 and 2.25, and H to O within 1.3.", "film's_making": "The film is modelled by 8 cubic, periodic and stoichiometric cells of 180 atoms, with no surface and no hydrogen of their own. A learned potential cooled each from a melt, at 10 K/ps from 1,900 to 700 K, at no pressure. r²SCAN relaxed the cells to zero pressure, though a cube keeps a shear stress of about 1 GPa, and aged them: it put a vacancy (neutral, and +2) or a proton at each O, or a hydride beside each metal atom, relaxed, undid that and relaxed again, and kept any form that was over 0.04 eV lower with no O–O or metal–metal bond. A wider search can still find lower ones. A sputtered or ALD film isn't made so, and its structure may differ.", "known_errors": "Against PySCF's r²SCAN with all electrons in 11 small molecules, the gradients at In, Ga and Zn were on average 10 to 12% too small with the usual potentials, and 2 to 4% with semicore ones, which free the next s and p shells. With either they were about 4% too small at O, and 3% too large at H. In four cells of amorphous InGaZnO₄, semicore potentials raised In's by 10%, Ga's by 9% and Zn's by 4%. No value here is corrected for that. In five defects' cells with the usual potentials, a cutoff of 600 eV or four k-points moved an element's in r²SCAN by under 1% on average. No larger cell was tried, and no second code has repeated a film.", "lab_check": "Against seven measured couplings of Zn, Ga and O in crystalline oxides and hydroxides, r²SCAN's median miss was 20%, which misses our bar of 15%, LAK's 20% and HSE06's 18%. r²SCAN's were 20 to 26% too small at three Ga, 43% at the one Zn, and up to 17% too large at three O. With semicore potentials, which we tried afterwards, its median miss was 18%. We found none at In or H, or in a film.", "series": "Quadrupole couplings: added H atoms in amorphous In–Ga oxide (In:Ga = 3:1)", "cell": {"name": "cell 7, site 156", "atoms_with_no_defect": "In54 Ga18 O108", "side_Å": 13.26, "film's_density_g/cm³": 6.51}, "charge": "−1", "hydrogen_is": "a hydroxyl", "atoms_within_4_Å_of_the_defect_or_described_below,_by_their_numbers_in_this_cell,_xyz_in_Å": "H 180: 0.00 0.00 0.00; O 154: -0.49 0.51 0.73; O 156: 0.79 -0.81 -1.08; In 50: -0.47 -1.29 2.08; O 161: 0.40 2.17 -1.18; In 21: -1.76 1.59 -0.83; In 14: 2.12 0.92 -1.20; O 166: 1.50 -1.85 1.50; In 7: 0.63 2.56 1.01; O 114: 2.37 1.34 0.94; O 126: -1.47 0.47 -2.66; In 49: 2.17 -2.28 -0.42; In 20: 0.18 -1.02 -3.06; O 73: -3.25 0.28 -0.08; O 164: -1.93 -2.42 1.16; In 9: 2.60 -0.30 2.34; O 153: 0.67 -0.24 3.50; O 121: -2.01 0.00 3.00; O 170: -1.56 3.33 0.50; Ga 66: -3.28 0.38 1.76; In 19: -1.93 -3.18 -0.79; O 116: 3.67 -0.48 -0.96; O 82: -1.62 -2.24 -2.69; O 86: 2.04 0.16 -3.33; O 124: -0.25 2.68 2.91; O 133: 0.75 -3.80 -0.94; In 42: -2.87 -5.84 -0.38", "about_this_form": ["Its H is bonded as at charge +1, and metals nearby trap the two further electrons. Except in Ga-rich films with no In, such forms nearly always lie over their site's form at +1 in HSE06, even with the Fermi level at the conduction edge.", "The film doesn't go back once this defect is undone, so its changes include a lasting rearrangement."], "nuclei": [{"nucleus": "²H of atom 180", "is": "a hydroxyl's H", "neighbours_(and_how_many_O_each_metal_has)": "nearest O at 1.013 and 1.56 Å; its O has In at 2.25 Å (5 O), In at 2.28 Å (6 O), In at 2.36 Å (7 O)", "C_Q_MHz": {"r²SCAN": 0.161, "LAK": 0.157, "HSE06": 0.162}, "η": {"r²SCAN": 0.08, "LAK": 0.09, "HSE06": 0.08}}, {"nucleus": "¹⁷O of atom 154", "is": "a hydroxyl's O", "neighbours_(and_how_many_O_each_metal_has)": "In at 2.25 Å (5 O), In at 2.28 Å (6 O), In at 2.36 Å (7 O); H at 1.013 Å", "from_the_defect_Å": 1.01, "in_the_perfect_film": "In at 2.11 Å (6 O), In at 2.14 Å (5 O), In at 2.15 Å (6 O), In at 2.58 Å (7 O)", "moved_from_there_Å": 0.38, "in_the_perfect_film_in_r²SCAN": {"C_Q_MHz": 3.48, "η": 0.62}, "C_Q_MHz": {"r²SCAN": -3.66, "LAK": -4.0, "HSE06": -3.61}, "η": {"r²SCAN": 0.9, "LAK": 0.75, "HSE06": 0.97}}, {"nucleus": "¹¹⁵In of atom 19", "is": "a metal with a share of the trapped electrons", "neighbours": "O at 2.09, 2.15 and 2.32 Å; nearest metal In at 2.85 Å", "from_the_defect_Å": 3.81, "in_the_perfect_film": "O at 2.03, 2.10, 2.13, 2.40, 2.45 and 2.51 Å; nearest metal In at 3.29 Å", "moved_from_there_Å": 0.82, "s_electrons_gained_in_r²SCAN": 0.19, "in_the_perfect_film_in_r²SCAN": {"C_Q_MHz": -345, "η": 0.93}, "C_Q_MHz": {"r²SCAN": 346, "LAK": 352, "HSE06": 365}, "η": {"r²SCAN": 0.06, "LAK": 0.15, "HSE06": 0.09}}, {"nucleus": "¹¹⁵In of atom 42", "is": "a metal with a share of the trapped electrons", "neighbours": "O at 2.06, 2.09, 2.11 and 2.25 Å; nearest metal In at 2.85 Å", "from_the_defect_Å": 6.52, "in_the_perfect_film": "O at 2.05, 2.08, 2.11, 2.12 and 2.24 Å; nearest metal Ga at 3.15 Å", "moved_from_there_Å": 0.08, "s_electrons_gained_in_r²SCAN": 0.06, "in_the_perfect_film_in_r²SCAN": {"C_Q_MHz": -267, "η": 0.58}, "C_Q_MHz": {"r²SCAN": -255, "LAK": -244, "HSE06": -267}, "η": {"r²SCAN": 0.43, "LAK": 0.56, "HSE06": 0.48}}], "other_atoms_within_4_Å": {"columns": "the atom (and its neighbours), its distance from the defect in Å, C_Q in MHz in the perfect film in r²SCAN, the same here in r²SCAN, LAK and HSE06, and η here in r²SCAN", "rows": ["O 156 (In3, was In4) 1.56 2.49 -2.07 -1.95 -2.16 0.92", "In 50 (5 O) 2.49 186 330 328 348 0.72", "O 161 (In4, was In3Ga) 2.51 -3.21 1.78 1.70 1.88 0.47", "In 21 (6 O) 2.51 -206 158 155 167 0.63", "In 14 (6 O, was 7 O) 2.60 122 150 149 158 0.76", "O 166 (In3) 2.82 4.38 4.27 3.94 4.50 0.49", "In 7 (7 O, was 6 O) 2.82 135 119 120 124 0.93", "O 114 (In4) 2.88 2.75 -1.61 -1.49 -1.73 0.73", "O 126 (In3Ga, was In4) 3.07 1.16 -3.19 -3.15 -3.22 0.12", "In 49 (6 O) 3.18 142 204 202 212 0.32", "In 20 (6 O, was 5 O) 3.23 180 -155 -154 -163 0.65", "O 73 (InGa2) 3.26 5.09 6.22 5.88 6.42 0.16", "O 164 (In3) 3.31 6.30 4.71 4.43 4.93 0.26", "In 9 (6 O) 3.51 262 152 149 -162 0.99", "O 153 (In4) 3.57 -1.90 -1.08 -1.03 -1.15 0.32", "O 121 (In3Ga) 3.62 2.78 -2.31 -2.23 2.39 0.99", "O 170 (In3Ga) 3.71 3.64 3.57 3.41 3.65 0.63", "Ga 66 (4 O) 3.74 17.9 -17.2 -17.2 -17.9 0.43", "O 116 (In4) 3.82 3.58 -3.57 -3.27 -3.76 0.80", "O 82 (In4) 3.86 2.86 1.40 1.32 1.44 0.68", "O 86 (In4) 3.90 1.96 2.06 1.86 2.20 0.73", "O 124 (In4) 3.96 -2.10 -2.14 -2.00 -2.26 0.67", "O 133 (In3, was In4) 3.99 -1.64 -2.07 -1.86 -2.25 0.64"]}, "run_times": ["r²SCAN ground state, with core levels and field gradients, in VASP, 2 runs (180 to 181 atoms): 654 to 666 s each on 16 vCPUs (AMD EPYC, Intel Xeon).", "LAK ground state, with core levels and field gradients, in VASP (181 atoms): 828 s on 16 vCPUs (AMD EPYC).", "HSE06 ground state, with core levels and field gradients, in VASP (181 atoms): 3,627 s on 16 vCPUs (AMD EPYC)."]}